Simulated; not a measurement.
{"formula": "La2MoO6", "space_group": "I-42m", "property": "core-level shift in X-ray photoemission", "of": {"line": "La 3d", "reference": "fcc lanthanum, in space group 225"}, "method": {"name": "r²SCAN without spin–orbit coupling, with a core electron taken out of one atom in a supercell of 72 atoms, and the valence electrons relaxed (ΔSCF). Our own script subtracts the reference crystal's result", "program": "VASP 6.6.1, with our DFT code and pydefect 0.10.1 for a charged supercell's images", "known_error": "We have set no line of La against a measurement, and it may miss by more than other elements' did. In our tests on 16 lines of oxides with a gap, 11 shifts were 0.4 to 1.5 eV above the measured ones, by 1.1 on average, and the others, which were Ti's and those of the narrow-gap Bi₂O₂Se, were up to 0.8 below them."}, "notes": ["The hole leaves the supercell charged. The screening part includes a correction of +0.42 eV for its periodic images, with the electrons' permittivity of 3.9 that our DFT code gives in r²SCAN.", "Counted from the valence band's top, as the known error's measurements of such crystals are too, a shift tells as much of that top as of the atom's charge. Counted from the Fermi level, as most spectra are, the line would lie higher by up to that top's real distance from the conduction band. The top is r²SCAN's, whose error differs between kinds of state, so a small shift between two crystals with unlike tops may be the functional's.", "A real line of La is often split, since a hole can change the filling of the f shell or couple to it, and this gives only one energy for it. The shell needn't screen the hole here as it does in the reference, which can itself shift the line by 1 eV or more. In our tests, a second code's shift was 0.7 eV lower than VASP's for La in LaN, and 1.2 for Ce in CeO₂.", "A positive shift is a higher binding energy than the reference's. The initial-state part is from the level's depth in the ground state, and the screening part is positive where the hole is screened less well than in the reference. Satellites, vibrations and surfaces are left out.", "The level's depth is from the crystal's own cell, and the screening part from two runs of the supercell with the same settings, with the hole and without. There the hole's atom is a species of its own, and the others may have softer PAW files.", "The reference was calculated at its structure as relaxed in r²SCAN.", "The remaining notes are on the crystal's structure and ground state.", "A real form can lie above another if it is made at high pressure or temperature. DFT can also misrank two forms, as r²SCAN puts rutile above anatase, and hcp Co above bcc.", "In a wide-gap oxide of Ti, V, Nb, Ta, Mo or W, the gap in r²SCAN is typically 0 to 15% below the measured edge of absorption, by our tests."], "caution": "Some of these results are doubtful; see the notes after them.", "structure": {"cell": {"a": 4.289, "c": 16.211}, "sites": [["La", "4e", 0, 0, 0.3202], ["Mo", "2a", 0, 0, 0], ["O", "4d", 0, 0.5, 0.25], ["O", "8i", 0.231, 0.231, 0.0662]], "relaxed_in": "r²SCAN", "starting_structure": "a calculated one from the Materials Project"}, "values": {"binding_energy_shift_eV": 0.46, "initial_state_part_eV": -3.72, "screening_part_eV": 4.18, "counted_from": "the valence band's top", "reference_counted_from": "the Fermi level"}, "ground_state": {"method": "r²SCAN", "program": "our DFT code", "energy_above_hull_meV_per_atom": 84, "magnetic_order": "none"}, "notes_on_the_results": {"notes": ["Only the shift is given, since we have no measured line of the reference to set a scale.", "In r²SCAN, whose gaps are usually too narrow, the hole pulls an empty level down to the valence band, and 0.1 electrons fall into it. That makes the energy less sure than usual. If a real hole does so too, its line has satellites, and this is the energy of its best screened part.", "The remaining notes are on the crystal's structure and ground state.", "The crystal lies 84 meV per atom above another structure of this formula, one from the Materials Project in space group I4_1/acd."]}, "run_times": {"this_property": ["Our DFT code, r²SCAN DFPT permittivity and Born charges with their ground state (9 atoms, 64 k-points, 64-point k-mesh for the density and further k-points of its own for the field's response): 14 s on 4 vCPUs (Intel Xeon).", "pydefect, image-charge correction: 2 s on 4 vCPUs (AMD EPYC).", "Its runs, timed or not, include those on its reference."]}}